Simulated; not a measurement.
{"step": "Al(N(CH3)2)2* + TiCpCl3* → Al(N(CH3)2)2Cl* + TiCpCl2*", "abbreviations": {"Cp": "cyclopentadienyl, C5H5"}, "face": "Al₃Ti(110)", "about": "Part of a network of reactions for the thermal atomic layer deposition of Al3Ti on itself. The slab was cut from the crystal at rev-vdW-DF2's lattice (a = 3.833, c = 8.610 Å), and is 8.1 Å thick, with its lowest 57% of atoms held and Al outermost. In rev-vdW-DF2 it had the lowest surface energy of 23 endings of 9 low-index faces that aren't polar, each in its smallest cell, at chemical potentials midway between those of the film's equilibria with its two neighbouring solids. In rev-vdW-DF2's tests of this slab with Cl, CO and an adatom, a finer k-mesh than the energies' moved an energy of adsorption by up to 0.03 eV (1.9%), a wider cell (where the site was the same) by 0.007 eV (0.5%), and more held layers by 0.07 eV (4.5%), where the percentages are of those energies' mean size.", "method": "Plane-wave PAW DFT in our DFT code. rev-vdW-DF2 made the structures and vibrations, from starts that learned potentials proposed, and r²SCAN+rVV10, optB88-vdW and RPBE are single points on those structures. optB88-vdW is close kin to rev-vdW-DF2, so their agreement shows little, and RPBE has no dispersion, so it binds large fragments too weakly. A star marks what is adsorbed. Each fragment is alone in its cell on a clean face, where a film that grows is crowded and rough. Energies are electronic, with no zero-point energy unless they say so. The slab is Al88Ti24, with its lowest 64 atoms held, in a cell of 1.87 nm² by 27.5 Å, with a dipole correction. Its k-mesh is 2×2 shifted for structures and 2×2 shifted for energies, which are extrapolated from a Gaussian smearing of 0.2 eV. Each energy had a search for lower electronic states. rev-vdW-DF2's also tested for a magnet, and the other methods have spin only where it found one. Wavenumbers are with the slab held still, so by the reduced mass the stretch of a bond to one of its atoms is too low, by up to about half where that atom is much the lighter. Reactants and products are each at their lowest found, and apart, from runs that aren't among those timed here. For a metal complex that any cycle doses, a whole silane, H2, O2, O3 and N2O, that is only among the forms in which it lands from the gas. Atoms count as bonded within 1.22 times the sum of their covalent radii plus 0.1 Å, and hollows of different stacking aren't told apart.", "search": "The learned potential PET-MAD began 18 scans and 40 guesses with the bonds half made, and refined the lowest, which it also tried at 24 other places. Another learned potential climbed from 32 copies of the lowest tops. DFT tried 1 of the lowest paths, and a lower one may exist. Moves between sites and conformers are taken to be faster than the step. One calculator jumped between all these structures, which is the likely cause of any warning on its trajectory's energy.", "known_errors": ["Against 15 barriers of small molecules on Ru, Rh, Ir and NiAl, derived from measurements (three are those of functionals that match molecular beams, one of them RPBE), the mean absolute error was 0.41 eV (46% of the mean size) in rev-vdW-DF2, 0.50 (55%) in r²SCAN+rVV10, 0.35 (39%) in optB88-vdW and 0.16 (18%) in RPBE. On average rev-vdW-DF2 put the 7 from the gas 0.56 eV (77%) too low, the 5 splittings on the surface 0.29 eV (31%) too low and the 3 recombinations 0.28 eV (22%) too high. In rev-vdW-DF2, 29 differences between them of over 0.2 eV (0.87 on average) were 58% off, and 86% had the right sign. So rev-vdW-DF2 missed our pass mark (0.2 eV and 25%, with differences under 50% off and 85% right in sign). RPBE met it. Trends between faces are barely tested. No measured case had a halogen, a precursor or a large ligand, or was on Mo or a silicide.", "In all 26 whole reactions that were checked against tabulated enthalpies (of metal halides, carbonyls and RuO₄), all four methods put the way from the gaseous precursor to the film too far uphill, by a mean 1.6 to 1.9 eV a molecule (47% to 57% of the mean size). Their spread doesn't show this error, and how it's shared among the steps is unknown.", "A random 162 steps were searched again on PET-MAD alone, about three times as hard and from another seed. In rev-vdW-DF2 its top was over 0.1 eV lower (about 14% of a typical barrier) in 24, and that much higher in 11. Only 10 of the lower ones were converged saddles that lead to the products, and those were at most 0.5 eV lower.", "As a test of the program alone, VASP made r²SCAN+rVV10 single points on the same structures for 1099 steps of smaller fragments without spin. Its barriers differed from our DFT code's by a mean 0.004 eV (0.6% of their mean size), and by at most 0.03."], "outcome": "The top is a saddle that was converged on DFT's forces, with a negative curvature along its mode. DFT relaxations from its two sides gave the structures before and after it. Those could stop at 0.05 eV/Å, so either may be a shelf and no true minimum.", "top_above_the_reactants_eV": {"rev-vdW-DF2": 0.01, "r²SCAN+rVV10": 0.08, "optB88-vdW": 0.03, "RPBE": 0.74, "range": "0.73 eV, 340% of their mean size (0.07 eV without RPBE)"}, "reaction_energy_eV": {"rev-vdW-DF2": -1.19, "r²SCAN+rVV10": -1.25, "optB88-vdW": -1.12, "RPBE": -0.59, "range": "0.66 eV, 64% of their mean size (0.13 eV without RPBE)", "signs": "agree"}, "rates": {"about": "By transition-state theory, at kT/h over the highest in free energy of the top and the two sides, with no tunnelling, diffusion or count of equivalent paths. Where two fragments meet, a constant is per site, and is to be multiplied by both coverages. The adsorbate's atoms vibrate harmonically on a rigid slab, with imaginary modes and those under 50 cm⁻¹ raised to that, which understates the entropy of what is loosely bound.", "°C": [200, 300, 400], "forward": {"rev-vdW-DF2_zero_point_change_to_the_top_eV": 0.0, "rev-vdW-DF2_prefactor_over_the_top_at_300_°C_per_s": "2.3e+11", "log10_rate_constant_per_s": {"rev-vdW-DF2": [11.2, 11.3, 11.3], "r²SCAN+rVV10": [10.5, 10.6, 10.7], "optB88-vdW": [11.0, 11.1, 11.1], "RPBE": [3.4, 4.8, 5.8], "range": [7.8, 6.5, 5.5], "range_without_RPBE": [0.7, 0.7, 0.6]}}, "backward": {"rev-vdW-DF2_zero_point_change_to_the_top_eV": -0.04, "rev-vdW-DF2_prefactor_over_the_top_at_300_°C_per_s": "9.1e+12", "log10_rate_constant_per_s": {"rev-vdW-DF2": [0.5, 2.7, 4.3], "r²SCAN+rVV10": [-0.9, 1.6, 3.3], "optB88-vdW": [1.0, 3.2, 4.7], "RPBE": [-0.9, 1.6, 3.3], "range": [1.9, 1.6, 1.4], "range_without_RPBE": [1.9, 1.6, 1.4]}}}, "in_rev-vdW-DF2": {"apart": {"Al(N(CH3)2)2*": "Al to 4 Al and 1 Ti; N to 1 Al (×2)", "TiCpCl3*": "Cl to 1 Al (×2)", "Al(N(CH3)2)2Cl*": "Al to 4 Al and 1 Ti; N to 1 Al (×2)", "TiCpCl2*": "Ti to 4 Al and 1 Ti; Cl to 1 Al (×2)"}, "along_the_path": {"before": {"eV_against_the_top_on_the_structures_mesh": -0.01, "parting_Ti20–Cl31_Å": 2.72, "forming_Al1–Cl31_Å": 4.39, "bonded": "Al to 4 Al and 1 Ti; N to 1 Al (×2); Ti to 2 Al; Cl to 1 Al (×3)"}, "top": {"eV_against_the_top_on_the_structures_mesh": 0.0, "parting_Ti20–Cl31_Å": 2.99, "forming_Al1–Cl31_Å": 4.21, "bonded": "Al to 4 Al and 1 Ti; N to 1 Al (×2); Ti to 3 Al; Cl to 1 Al (×3)"}, "after": {"eV_against_the_top_on_the_structures_mesh": -0.67, "parting_Ti20–Cl31_Å": 4.56, "forming_Al1–Cl31_Å": 2.3, "bonded": "Al to 4 Al and 1 Ti; N to 1 Al (×2); Ti to 5 Al; Cl to 1 Al (×3)"}}, "at_the_top": {"bonds_to_the_slab_Å": {"Al1–Ti(s)": [2.56], "Al1–Al(s)": [2.76, 2.79, 2.88, 2.88], "N6–Al(s)": [2.12], "N15–Al(s)": [2.1], "Ti20–Al(s)": [2.85, 3.17, 3.22], "Cl31–Al(s)": [2.27], "Cl32–Al(s)": [2.32], "Cl33–Al(s)": [2.36]}, "own_bonds_Å": {"Al1–N6": 1.95, "C2–N6": 1.48, "N6–C7": 1.48, "Al1–N15": 1.96, "C11–N15": 1.48, "N15–C16": 1.48, "Ti20–C21": 2.35, "Ti20–C23": 2.36, "C21–C23": 1.42, "Ti20–C25": 2.45, "C23–C25": 1.42, "Ti20–C27": 2.46, "C25–C27": 1.41, "Ti20–C29": 2.39, "C21–C29": 1.41, "C27–C29": 1.42, "Ti20–Cl32": 2.58, "Ti20–Cl33": 2.55}, "bader_charge_e": "not given, as its basins were doubtful", "work_function_eV": {"clean": 4.31, "with_it": 3.71}, "d_band_centre_of_the_bonded_atoms_when_clean_eV": 1.23, "moment_of_the_cell_μB": 0.3, "largest_move_of_a_slab_atom_Å": 0.21, "wavenumbers_cm-1": "60i 41 48 50 72 86 87 96 109 113 125 126 140 148 163 169 174 185 186 192 194 217 230 231 235 238 250 254 269 271 281 299 328 330 362 398 419 497 534 583 588 779 793 804 826 830 879 879 882 899 999 1014 1016 1020 1053 1060 1074 1074 1088 1094 1127 1134 1134 1201 1205 1246 1360 1368 1384 1385 1409 1413 1413 1417 1419 1431 1432 1435 1437 1441 1452 1457 2889 2891 2893 2896 2940 2945 2950 2953 2967 2973 3000 3024 3098 3137 3145 3158 3166", "structure_Å": "Al1 0.00 0.00 1.21; C2 -1.72 -1.56 3.01; H3 -1.19 -2.40 2.54; H4 -1.22 -1.34 3.97; H5 -2.76 -1.86 3.21; N6 -1.68 -0.37 2.12; C7 -2.34 0.76 2.80; H8 -2.33 1.65 2.15; H9 -1.82 1.01 3.75; H10 -3.39 0.52 3.04; C11 2.42 -0.53 2.86; H12 2.50 -1.45 2.28; H13 1.91 -0.77 3.82; H14 3.44 -0.16 3.09; N15 1.67 0.50 2.11; C16 1.62 1.74 2.91; H17 2.64 2.12 3.09; H18 1.05 2.53 2.39; H19 1.14 1.56 3.89; Ti20 0.99 -6.77 2.03; C21 0.26 -5.91 4.09; H22 0.82 -5.08 4.50; C23 -0.83 -5.81 3.17; H24 -1.25 -4.89 2.77; C25 -1.27 -7.13 2.88; H26 -2.17 -7.40 2.32; C27 -0.44 -8.03 3.58; H28 -0.51 -9.11 3.53; C29 0.51 -7.28 4.32; H30 1.32 -7.69 4.92; Cl31 1.44 -3.82 2.25; Cl32 1.90 -9.17 2.25; Cl33 3.46 -6.30 2.46; Ti(s) -0.04 -0.01 -1.36; Al(s) 2.43 0.82 0.17; Al(s) -2.48 -0.80 0.20; Al(s) 0.23 2.50 -0.20; Al(s) -0.32 -2.51 -0.17; Al(s) 1.57 -6.73 -1.09; Al(s) 1.22 -9.29 0.04; Al(s) -0.87 -7.58 0.02; Al(s) 1.83 -4.17 0.04; Al(s) 3.93 -5.95 0.18"}}, "notes": ["TiCpCl3* is taken as it lands from the gas, with no full bond from its Ti to the slab. A form with one may be much lower, and may be the one in which it lands on another face.", "Whatever has over nine atoms other than H is in a wider cell than the rest. Each energy is taken against its own cell's clean slab."], "doubts": ["Some of these results are doubtful; see the notes after them."], "notes_on_the_results": {"doubts": ["TiCpCl3* has a moment in r²SCAN+rVV10 that differs from rev-vdW-DF2's by over 2 μB, so that energy may include the slab's own magnetism.", "TiCpCl2* has a moment in r²SCAN+rVV10 that differs from rev-vdW-DF2's by over 2 μB, so that energy may include the slab's own magnetism."]}, "run_times": ["a search for a fragment's poses with the learned potential PET-MAD (131 atoms): 1,146 s on 16 vCPUs (Intel Xeon).", "a search for a step's saddles with the learned potential PET-MAD (145 atoms): 2,471 s on 16 vCPUs (AMD EPYC).", "rev-vdW-DF2 search for a saddle and its ends in our DFT code, with the learned potential PET-MAD choosing the steps (145 atoms): 1,403 s on 16 vCPUs (Intel Xeon).", "rev-vdW-DF2 relaxation of a slab in our DFT code (112 atoms): 39 s on 16 vCPUs (AMD EPYC).", "rev-vdW-DF2 single point on a slab in our DFT code, with a search for lower electronic states, 3 runs (112 to 145 atoms): 21 to 484 s each on 16 vCPUs (AMD EPYC, Intel Xeon).", "r²SCAN+rVV10 single point on a slab in our DFT code, with a search for lower electronic states, 2 runs (112 to 145 atoms): 121 to 1,160 s each on 16 vCPUs (AMD EPYC, Intel Xeon).", "optB88-vdW single point on a slab in our DFT code, with a search for lower electronic states, 2 runs (112 to 145 atoms): 41 to 207 s each on 16 vCPUs (AMD EPYC).", "RPBE single point on a slab in our DFT code, with a search for lower electronic states, 2 runs (112 to 145 atoms): 27 to 151 s each on 16 vCPUs (AMD EPYC).", "searches for saddles and their ends with a learned potential, and not DFT (145 atoms): 25 s on one shared H100.", "rev-vdW-DF2 force constants of an adsorbate by finite differences in our DFT code, 6 runs (145 atoms): 1,159 to 2,828 s each on 16 vCPUs (AMD EPYC, Intel Xeon)."]}